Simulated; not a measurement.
{"formula": "Sc4C2Bi", "space_group": "R-3m", "property": "optical response and colour of a metal", "method": {"name": "r²SCAN", "program": "dft", "known_error": "In our tests on 21 metals, its reflectance near 633 nm missed the measured one by 4 percentage points in the median, but by 19 to 28 in copper, TiN and AuAl₂, and in an earlier test by 38 in VN."}, "notes": ["The spectrum is that of independent particles, without local fields or spin–orbit coupling. The free electrons' damping isn't calculated, but taken as 0.1 eV. The transitions between bands are smeared by 0.1 eV, and their lifetimes, which would smooth peaks and dips, are left out.", "A reflectance is a flat surface's at normal incidence, and the colour is that of its mirror reflection in daylight. They and ε are means over polarisations. The film is free-standing and has that mean ε, and the sunlight is AM1.5G. The sphere is far smaller than the wavelength, and a value for a range is a mean over photon energy. The dip is the lowest clear local minimum from 390 to 750 nm, and its place is only rough.", "These are the figures of the magnetic order that is given, and can change much with that order. The plasma energy and colour can be far off if the moments are false.", "The lowest plasmon is taken as the first energy at which ε₁ rises through zero with an ε₂ under 2, or under 5 if that zero is sharp. The strongest peak of energy loss can lie far higher."], "caution": "The crystal's structure or ground state is in some doubt; see the notes after the results.", "values": {"unscreened_plasma_energy_of_free_electrons_eV": 3.35, "least_unscreened_plasma_energy_over_polarisations_eV": 1.13, "polarisation_of_plasmon_and_onset": "across c", "lowest_plasmon_eV": 7.11, "interband_onset_eV": null, "reflectance_percent": {"450 nm": 36, "550 nm": 43, "633 nm": 45, "650 nm": 44}, "permittivity_at_633_nm": {"ε1": 4.0, "ε2": 13}, "dip_in_reflectance": {"wavelength_nm": 440, "reflectance_percent": 35}, "interband_ε2": {"0.5 eV": 38, "0.75 eV": 32, "1 eV": 22, "1.25 eV": 17, "1.5 eV": 10, "2 eV": 13, "3 eV": 9.5, "5 eV": 7.2}, "colour_CIELAB": {"L*": 72, "a*": 1, "b*": 8, "C*": 8}, "sunlight_absorbed_by_an_opaque_piece_percent": 51, "daylight_through_a_10_nm_film_percent": 39, "width_of_hyperbolic_range_eV": 0.0, "absorption_of_a_small_sphere_in_water_um2_per_um3": {"400 to 700 nm": 18, "700 to 1350 nm": 7.2}, "mean_interband_ε2_from_800_to_2500_nm": 23}, "structure": {"cell": {"a": 3.4, "c": 38.888}, "sites": [["Sc", "6c", 0, 0, 0.1269], ["Sc", "6c", 0, 0, 0.2682], ["C", "6c", 0, 0, 0.428], ["Bi", "3a", 0, 0, 0]], "relaxed_in": "r²SCAN", "starting_structure": "a calculated one from the Alexandria database"}, "ground_state": {"method": "r²SCAN", "program": "dft", "energy_above_hull_meV_per_atom": 61, "magnetic_order": "antiferromagnetic"}, "notes_on_the_results": {"notes": ["The free electrons' plasma energy is 3.35 eV (4.0 across c and 1.1 along c). The plasmon is given for light polarised across c, where the crystal conducts best. That polarisation's ε₁ first rises through zero at 1.73 eV, but with an ε₂ of 10 that is too damped to count as a plasmon. The lowest zero that is sharp, or has little loss, is the plasmon at 7.11 eV. By axis, the lowest plasmons are: 7.11 eV (a zero at 1.73 eV is too damped) across c and none under 8 eV (a zero at 0.12 eV is too damped) along c.", "Up to 8 eV, the mean ε₂ of the transitions between bands has local peaks of 13 at 2.0 eV, 12 at 3.6 eV and 5.8 at 7.5 eV. For light polarised across c, the ε₂ of the transitions between bands is already over 1 at 0.3 eV, the lowest energy that is looked at, so no onset is given. A clear window, in which it stays under 1 just above the plasmon, is looked for only where the plasmon lies under 5 eV.", "At 633 nm, by axis, ε is −0.37 + 15i across c and 13 + 8.6i along c. Depending on the polarisation, it reflects 49% across c and 37% along c, a contrast of 12 points.", "Between 0.5 and 5 eV, a small sphere of it in water absorbs with its most prominent peak at 1.67 eV, where its cross-section for each volume is 14 μm² per μm³ and ε is −2.1 + 9.9i for the polarisation that absorbs most. By 5 eV that cross-section has risen further, to 71. The sphere's plasmon needs ε₁ near −3.5 and a small ε₂.", "From 0.47 eV to 1.72 eV, ε₁ is negative for one polarisation and positive for another, and that is the widest of several such stretches. But to count as hyperbolic it has to be larger in size than ε₂ in both, and no such range is 0.05 eV wide. Within that stretch it comes nearest at 1.40 eV, where ε is −12 + 15i across c and 11 + 6.3i along c.", "The remaining notes are on the crystal's structure and ground state.", "Only some starts reach its moments, and DFT often gives such a metal moments that the real one lacks, so this one's may not be real."]}, "run_times": {"this_property": ["r²SCAN single point with independent-particle optics (7 atoms, 675 k-points, 94 bands, k·p interpolation between the k-points, spin-polarised): 2.7 min on 4 vCPUs (Intel Xeon)."]}}